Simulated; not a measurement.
{"formula": "ScTi2Ru3", "space_group": "P4/mmm", "property": "optical response and colour of a metal", "method": {"name": "r²SCAN", "program": "dft", "known_error": "In our tests on 21 metals, its reflectance near 633 nm missed the measured one by 4 percentage points in the median, but by 19 to 28 in copper, TiN and AuAl₂, and in an earlier test by 38 in VN."}, "notes": ["The spectrum is that of independent particles, without local fields or spin–orbit coupling. The free electrons' damping isn't calculated, but taken as 0.1 eV. The transitions between bands are smeared by 0.1 eV, and their lifetimes, which would smooth peaks and dips, are left out.", "A reflectance is a flat surface's at normal incidence, and the colour is that of its mirror reflection in daylight. They and ε are means over polarisations. The film is free-standing and has that mean ε, and the sunlight is AM1.5G. The sphere is far smaller than the wavelength, and a value for a range is a mean over photon energy. The dip is the lowest clear local minimum from 390 to 750 nm, and its place is only rough.", "The lowest plasmon is taken as the first energy at which ε₁ rises through zero with an ε₂ under 2, or under 5 if that zero is sharp. The strongest peak of energy loss can lie far higher. Over 8 eV ε₁ often grazes zero, so the plasmon can be many eV wide, and another zero could have counted. Its energy hasn't been tested against measurement."], "values": {"unscreened_plasma_energy_of_free_electrons_eV": 5.32, "least_unscreened_plasma_energy_over_polarisations_eV": 5.12, "polarisation_of_plasmon_and_onset": "none, as they are those of the mean ε", "lowest_plasmon_eV": 10.97, "interband_onset_eV": null, "reflectance_percent": {"450 nm": 59, "550 nm": 54, "633 nm": 59, "650 nm": 59}, "permittivity_at_633_nm": {"ε1": 15, "ε2": 37}, "dip_in_reflectance": {"wavelength_nm": 520, "reflectance_percent": 54}, "interband_ε2": {"0.5 eV": 26, "0.75 eV": 15, "1 eV": 6.8, "1.25 eV": 7.4, "1.5 eV": 16, "2 eV": 35, "3 eV": 29, "5 eV": 14}, "colour_CIELAB": {"L*": 79, "a*": 4, "b*": -2, "C*": 5}, "sunlight_absorbed_by_an_opaque_piece_percent": 44, "daylight_through_a_10_nm_film_percent": 14, "width_of_hyperbolic_range_eV": 0.0, "absorption_of_a_small_sphere_in_water_um2_per_um3": {"400 to 700 nm": 7.4, "700 to 1350 nm": 4.7}, "mean_interband_ε2_from_800_to_2500_nm": 13}, "structure": {"cell": {"a": 3.097, "c": 9.394}, "sites": [["Sc", "1a", 0, 0, 0], ["Ti", "2g", 0, 0, 0.3351], ["Ru", "1d", 0.5, 0.5, 0.5], ["Ru", "2h", 0.5, 0.5, 0.1807]], "relaxed_in": "r²SCAN", "starting_structure": "a calculated one from the Open Quantum Materials Database"}, "ground_state": {"method": "r²SCAN", "program": "dft", "energy_above_hull_meV_per_atom": 0, "magnetic_order": "none"}, "notes_on_the_results": {"notes": ["The free electrons' plasma energy is 5.32 eV (5.4 across c and 5.1 along c). The mean ε₁ first rises through zero at 1.06 eV, but with an ε₂ of 8.4 that is too damped to count as a plasmon. The lowest zero that is sharp, or has little loss, is the plasmon at 10.97 eV.", "Up to 8 eV, the mean ε₂ of the transitions between bands has local peaks of 37 at 2.0 eV and 32 at 2.8 eV. It is already over 1 at 0.3 eV, the lowest energy that is looked at, so no onset is given. A clear window, in which it stays under 1 just above the plasmon, is looked for only where the plasmon lies under 5 eV.", "Between 0.5 and 5 eV, a small sphere of it in water absorbs with its most prominent peak at 1.04 eV, where its cross-section for each volume is 12 μm² per μm³ and ε is −3.3 + 8.7i for the polarisation that absorbs most. By 5 eV that cross-section has risen further, to 36. The sphere's plasmon needs ε₁ near −3.5 and a small ε₂.", "From 3.41 eV to 3.74 eV, ε₁ is negative for one polarisation and positive for another, and that is the widest of several such stretches. But to count as hyperbolic it has to be larger in size than ε₂ in both, and no such range is 0.05 eV wide. Within that stretch it comes nearest at 3.64 eV, where ε is −1.7 + 25i across c and 1.4 + 22i along c."]}, "run_times": {"this_property": ["r²SCAN single point with independent-particle optics (6 atoms, 726 k-points, 59 empty bands): 15 min on 4 vCPUs (AMD EPYC)."]}}